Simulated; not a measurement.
{"formula": "Cu2HgO", "space_group": "I4_1/amd", "property": "relaxed structure and formation energy", "method": {"name": "r²SCAN", "program": "dft", "known_error": "On compounds other than oxides and halides in our tests, it missed measured formation enthalpies by 0.06 eV per atom and volumes by 1.6% on average. Its competing phases and elements may have used any of our builds. Put on one zero, their energies agreed within 0.13 meV per atom in nine of ten, but about one magnetic run in fifty ended in another state."}, "notes": ["A learned potential took the relaxation's first steps, and DFT finished it. No distortion of lower symmetry was looked for, except any that an order of spins or orbitals brings, so the crystal may be unstable against one.", "The values with spin–orbit coupling rest on a further run, with no atom moved. All the others leave it out.", "The hull is built from a list of measured and predicted phases of these elements, in the same method. Most of those were relaxed by a learned potential and then loosely by DFT, which in a few left the potential's cell as it was.", "In our tests the cohesive energies of 22 transition metals missed by 0.4 eV per atom on average, and a compound carries its elements' errors in proportion.", "The formation energy is relative to fcc Cu, solid Hg and O₂ molecules.", "Our list of phases has no other structure of this formula, so none was compared.", "r²SCAN binds monovalent Cu in oxides too weakly against divalent Cu and the metal, by about 0.1 eV for each Cu atom in our test against measurement. So it makes Cu₂O unstable against CuO and Cu, though the real one is stable.", "r²SCAN puts Cu's and Ag's filled d levels too high, so such a compound's gap is typically 0.6 to 1.1 eV too narrow, and can close."], "structure": {"origin_choice": 2, "cell": {"a": 5.207, "c": 10.319}, "sites": [["Cu", "8c", 0, 0, 0], ["Hg", "4b", 0, 0.25, 0.375], ["O", "4a", 0, 0.75, 0.125]], "relaxed_in": "r²SCAN", "before_relaxation": {"source": "a calculated one from the Alexandria database", "space_group": "I4_1/amd", "origin_choice": 2, "cell": {"a": 5.312, "c": 10.338}, "sites": [["Cu", "8c", 0, 0, 0], ["Hg", "4b", 0, 0.25, 0.375], ["O", "4a", 0, 0.75, 0.125]]}}, "values": {"formation_energy_eV_per_atom": -0.341, "energy_above_hull_meV_per_atom": 45, "cohesive_energy_eV_per_atom": 3.11, "band_gap_eV": 0.97, "gap_is_direct": false, "least_direct_gap_eV": 1.04, "density_g_per_cm3": 8.16, "volume_Å3_per_atom": 17.49, "magnetic_order": "none", "formation_energy_with_spin_orbit_eV_per_atom": -0.332, "band_gap_with_spin_orbit_eV": 0.9, "least_direct_gap_with_spin_orbit_eV": 0.97, "dimensions_of_bonding": 3, "is_polar": false, "nearest_neighbours_Å": {"Cu–O": 1.83, "Cu–Hg": 3.18}, "neighbours": {"Cu": "2 O at 1.83 Å (180° apart), 2 Cu at 2.60 Å and 4 Hg at 3.18 Å [4 more Cu at 3.17 Å]", "Hg": "8 Cu at 3.18 Å", "O": "4 Cu at 1.83 Å [OCu₄ tetrahedron, angles 91 to 120°]"}, "shortest_distances_of_other_pairs_Å": {"Hg–Hg": 3.67}, "lowest_mixture_of_other_formulas": [{"formula": "CuO", "space_group": "C2/c", "share_of_atoms": 0.5, "formation_energy_eV_per_atom": -0.771, "structure_is_from": "the Materials Project"}, {"formula": "Cu", "share_of_atoms": 0.25}, {"formula": "Hg", "share_of_atoms": 0.25}], "energy_above_that_mixture_meV_per_atom": 45}, "notes_on_the_results": {"notes": ["The relaxed crystal is itself among the listed phases, one from Alexandria.", "No moments survive from a start with parallel spins.", "The band gap is indirect, from a point near k = (0.14, 0.14, 0) to a point near k = (0.4, 0, 0). The least direct gap lies at a point near k = (0.41, 0, 0). Here k is in the reciprocal axes of the conventional cell."]}, "run_times": {"relaxation_and_ground_state": ["The learned potential PET-MAD, first guess at the structure, which DFT may not use (8 atoms): 16 s on 4 vCPUs (Intel Xeon).", "r²SCAN single point, 2 runs (8 atoms, 75 k-points): 6 s and 8 s (spin-polarised) on 4 vCPUs (Intel Xeon).", "r²SCAN relaxation, 2 runs (8 atoms): 14 s (245 k-points, 2 steps) and 15 s (128 k-points, 7 steps) on 4 vCPUs (Intel Xeon).", "r²SCAN single point with band energies, 3 runs (8 atoms, 75 k-points): from 7 s (bands at 27 k-points) to 11 s (bands at 57 k-points) on 4 vCPUs (Intel Xeon), summing to 25 s.", "r²SCAN+SOC single point with band energies (8 atoms, 75 k-points, bands at 10 k-points): 17 s on 4 vCPUs (Intel Xeon).", "Together these used 6.7 vCPU-minutes."]}}